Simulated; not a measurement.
{"formula": "Cr4RhIr7", "space_group": "P-1", "property": "Bader charges", "method": {"name": "r²SCAN, with Bader's analysis of the density", "program": "our DFT code", "known_error": "In our tests on over 100 crystals, our DFT code's and VASP's mean charges of an element differed by 0.01 e in the median, and by about 0.3 e at most, in perchlorates, where our DFT code's match a calculation with all the electrons."}, "notes": ["Sites are numbered by element in the order of the structure's list, and are given only where an element's atoms differ by 0.05 e or more.", "A Bader charge is not an oxidation state: in a salt it's usually smaller, and in an alloy it also counts how the atoms share the space.", "Our own script averages the atoms' charges, and gives any maximum of the density on a bond between two like atoms of a non-metal or metalloid to those atoms.", "Electrons between the atoms, as in an electride, count as an atom's unless the density has a maximum there.", "The values leave out spin–orbit coupling.", "The remaining notes are on the crystal's structure and ground state.", "r²SCAN puts the magnetic metals Cr, Fe and Co too low in energy beside many of their compounds, so one that has been made can seem unstable, most of all where that element is among its competing phases.", "r²SCAN can give a metal moments that are too large, or that the real one lacks, and can choose the wrong order.", "r²SCAN's large moments on Cr made several metals' volumes over 5% too large in our tests."], "caution": "The crystal's structure or ground state is in some doubt; see the notes after the results.", "values": {"mean_charges_e": {"Cr": 0.94, "Rh": -0.06, "Ir": -0.53}, "charges_of_unlike_sites_e": {"Ir1": -0.43, "Ir2": -0.72, "Ir3": -0.54, "Ir4": -0.37}, "mean_basin_volumes_Å3": {"Cr": 9.6, "Rh": 13.4, "Ir": 16.2}}, "structure": {"cell": {"a": 4.699, "b": 5.376, "c": 7.207, "alpha": 68.73, "beta": 77.63, "gamma": 90.2}, "sites": [["Cr", "2i", 0.2207, 0.3408, 0.3342], ["Cr", "2i", 0.2708, 0.9177, 0.6688], ["Rh", "1a", 0, 0, 0], ["Ir", "1c", 0, 0.5, 0], ["Ir", "2i", 0.2221, 0.8352, 0.341], ["Ir", "2i", 0.2815, 0.4183, 0.6632], ["Ir", "2i", 0.4949, 0.248, 0.0062]], "relaxed_in": "r²SCAN", "starting_structure": "a calculated one from the Alexandria database"}, "ground_state": {"method": "r²SCAN", "program": "our DFT code", "energy_above_hull_meV_per_atom": 79, "magnetic_order": "ferrimagnetic", "kind_of_order_is_decided_in_this_method": false}, "notes_on_the_results": {"notes": ["The remaining notes are on the crystal's structure and ground state.", "The magnetic order is undecided, since the lowest states are too close to rank with confidence."]}, "run_times": {"this_property": ["Our DFT code, r²SCAN single point with Bader charges (12 atoms, 672 k-points, spin-polarised): 3.1 min on 16 vCPUs (Intel Xeon)."]}}